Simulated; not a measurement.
{"formula": "SrCaSn2O6", "space_group": "Pmn2_1", "property": "large polarons", "method": {"name": "r²SCAN, by Fröhlich's model and Feynman's solution of it, from the band masses, the Born charges and the vibrations at Γ", "program": "dft", "known_error": "In our tests on six simple semiconductors and halides, the electrons' coupling lay within 20% of the value that follows from measurements in five (listed by Devreese, arXiv:cond-mat/0004497) and was half of it in CuCl (whose measured phonon we took from memory), and holes, edges of d or f bands and compounds of Pb, Bi or Po weren't tested."}, "notes": ["Spin–orbit coupling is left out. Where an edge is made of the levels of Sn, other than s levels, it can change that carrier's mass severalfold, and the other values change with the mass.", "Masses are in electron masses, at the polar phonons' energy from each band edge, and α is the Fröhlich coupling. The model leaves out short-range forces, which can trap a carrier whatever its α.", "Here k is in the reciprocal vectors of the cell that is given.", "The remaining notes are on the crystal's structure and ground state.", "The gap in r²SCAN is typically 20 to 30% too narrow, by our tests."], "structure": {"cell": {"a": 7.989, "b": 5.718, "c": 5.622}, "sites": [["Sr", "2a", 0, 0.218, 0], ["Ca", "2a", 0, 0.698, 0.4785], ["Sn", "4b", 0.2493, 0.7526, 0.9925], ["O", "2a", 0, 0.2821, 0.5675], ["O", "2a", 0, 0.7719, 0.8938], ["O", "4b", 0.2009, 0.9524, 0.2926], ["O", "4b", 0.2068, 0.4676, 0.2087]], "relaxed_in": "r²SCAN", "starting_structure": "a calculated one from the Open Quantum Materials Database"}, "values": {"electron_frohlich_coupling": 1.79, "electron_polaron_binding_meV": 114, "electron_polaron_mass_m_e": 0.55, "hole_frohlich_coupling": 4.99, "hole_polaron_binding_meV": 334, "hole_polaron_mass_m_e": 12, "mean_longitudinal_polar_phonon_meV": 62}, "ground_state": {"method": "r²SCAN", "program": "dft", "energy_above_hull_meV_per_atom": 10, "magnetic_order": "none"}, "notes_on_the_results": {"notes": ["ε∞ is 3.97 and ε₀ is 15.8, and 1/ε∞ − 1/ε₀, as a mean over directions, is 0.189. The longitudinal polar modes that screen most lie between 34 and 90 meV.", "Electrons, at Γ: the conductivity mass is 0.39, and α uses ⟨√m⟩² = 0.39. Summed over the polar modes, α is 1.79, and with a mean phonon of 62 meV the length √(ħ/2mω) is 12.5 Å. The polaron is bound by 114 meV, and its mass is 0.55.", "Holes, at a point near k = (0, 0.5, 0.43): the conductivity mass is 3.0, and α uses ⟨√m⟩² = 3.1, over 2 bands. Summed over the polar modes, α is 4.99, and with a mean phonon of 62 meV the length √(ħ/2mω) is 4.5 Å. The polaron is bound by 334 meV, and its mass is 12. The bands' mixing, which is left out, would make the polaron heavier. So heavy a carrier, with so short a length, may really be a small polaron, which this model doesn't describe. Another valley at Γ, 0.08 eV further from the gap, is left out."]}, "run_times": {"this_property": ["r²SCAN DFPT Γ-point phonons, permittivity and Born charges with their ground state (20 atoms, 72 k-points, further k-points of its own for the field's response): 88 s on 16 vCPUs (Intel Xeon).", "r²SCAN single point with band energies, 2 runs (20 atoms, 36 k-points): 11 s (bands at 56 k-points) and 28 s (bands at 105 k-points) on 16 vCPUs.", "r²SCAN single point with band energies, 2 runs (20 atoms, 36 k-points, bands at 4 k-points): 9 to 10 s each on 4 vCPUs (AMD EPYC).", "Together these used 35 vCPU-minutes."]}}